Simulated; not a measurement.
{"formula": "Ba6Ni5O15", "space_group": "R32", "property": "a calculation that gave no result", "of": {"calculation": "a core-hole calculation", "settings": {"element": "Ni", "functional": "hse06"}}, "method": {"name": "a core-hole calculation in HSE06, for the crystal as relaxed in r²SCAN+U (U = 2.4 eV on Ni)", "program": "dft"}, "notes": ["The remaining notes are on the crystal's structure and ground state.", "In our tests on oxides of divalent Mn or Ni, the gap in r²SCAN with a U was mostly too narrow, by up to 1.8 eV.", "r²SCAN+U can choose the wrong magnetic order, or give one to a crystal that really has none."], "caution": "The crystal's structure or ground state is in some doubt; see the notes after the results.", "structure": {"cell": {"a": 9.937, "c": 12.726}, "sites": [["Ba", "9d", 0.6487, 0, 0], ["Ba", "9e", 0.3355, 0, 0.5], ["Ni", "3a", 0, 0, 0], ["Ni", "6c", 0, 0, 0.2099], ["Ni", "6c", 0, 0, 0.4049], ["O", "9e", 0.8564, 0, 0.5], ["O", "18f", 0.0076, 0.1499, 0.6865], ["O", "18f", 0.0141, 0.8596, 0.1239]], "relaxed_in": "r²SCAN+U (U = 2.4 eV on Ni)", "starting_structure": "a calculated one from the Materials Project"}, "ground_state": {"method": "r²SCAN+U", "program": "dft", "energy_above_hull_meV_per_atom": 0, "magnetic_order": "ferromagnetic", "kind_of_order_is_decided_in_this_method": false}, "notes_on_the_results": {"notes": ["The DFT code gave no binding energy, since with the hole the supercell's moments or occupations changed by more than it allows for a hole.", "The remaining notes are on the crystal's structure and ground state.", "The magnetic order is undecided, since the lowest states are too close to rank with confidence. The spins lie 7.1 Å or more apart and hardly couple, so they would be paramagnetic at all but the lowest temperatures."]}, "run_times": {"this_calculation": ["HSE06 single point (26 atoms, 32 k-points, spin-polarised): 2.2 min on 16 vCPUs (AMD EPYC).", "PBEsol+U DFPT permittivity and Born charges with their ground state (26 atoms, 54 k-points, 96-point k-mesh for the field's response in a reduced basis, spin-polarised): 9.7 min on 16 vCPUs (AMD EPYC).", "pydefect, image-charge correction: 1 s on 4 vCPUs (Intel Xeon).", "HSE06 ΔSCF core-level binding energy from a ground state and a core-hole run (52 atoms, 16 k-points, spin-polarised): 34 min on 16 vCPUs (AMD EPYC).", "HSE06 ΔSCF core-level binding energy from a ground state and a core-hole run, with its final state rejected (52 atoms, 16 k-points, spin-polarised): 84 min on 16 vCPUs (AMD EPYC).", "Together these used 35 vCPU-hours."]}}